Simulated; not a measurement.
{"formula": "BaCaZrSnO6", "space_group": "F-43m", "property": "Bader charges", "method": {"name": "r²SCAN, with Bader's analysis of the density", "program": "our DFT code", "known_error": "In our tests on over 100 crystals, our DFT code's and VASP's mean charges of an element differed by 0.01 e in the median, and by about 0.3 e at most, in perchlorates, where our DFT code's match a calculation with all the electrons."}, "notes": ["A Bader charge is not an oxidation state: in a salt it's usually smaller, and in an alloy it also counts how the atoms share the space.", "Our own script averages the atoms' charges, and gives any maximum of the density on a bond between two like atoms of a non-metal or metalloid to those atoms.", "The values leave out spin–orbit coupling.", "The remaining notes are on the crystal's structure and ground state.", "The gap in r²SCAN is typically 20 to 30% too narrow, by our tests."], "values": {"mean_charges_e": {"Ba": 1.58, "Ca": 1.67, "Zr": 2.65, "Sn": 2.59, "O": -1.42}, "mean_basin_volumes_Å3": {"Ba": 21.6, "Ca": 14.0, "Zr": 9.6, "Sn": 9.3, "O": 14.2}}, "structure": {"cell": {"a": 8.233}, "sites": [["Ba", "4a", 0, 0, 0], ["Ca", "4b", 0.5, 0.5, 0.5], ["Zr", "4c", 0.25, 0.25, 0.25], ["Sn", "4d", 0.75, 0.75, 0.75], ["O", "24g", 0.5018, 0.25, 0.25]], "relaxed_in": "r²SCAN", "starting_structure": "a calculated one from the Alexandria database"}, "ground_state": {"method": "r²SCAN", "program": "our DFT code", "energy_above_hull_meV_per_atom": 93, "magnetic_order": "none"}, "run_times": {"this_property": ["Our DFT code, r²SCAN single point with Bader charges (10 atoms, 7×7×7 k-mesh): 9 s on 4 vCPUs (AMD EPYC)."]}}